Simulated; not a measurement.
{"formula": "LuRu3O9", "space_group": "P2_1/m", "property": "relaxed structure and formation energy", "method": {"name": "r²SCAN", "program": "dft", "known_error": "On oxides and halides in our tests, it missed measured formation enthalpies by 0.07 eV per atom and volumes by 1% on average. Its competing phases and elements may have used one too. Put on one zero, their energies agreed within 0.13 meV per atom in nine of ten, but about one magnetic run in fifty ended in another state."}, "notes": ["The hull is built from a list of measured and predicted phases of these elements, in the same method. Most of those were relaxed by a learned potential and then loosely by DFT, which in a few left the potential's cell as it was.", "In our tests the cohesive energies of 22 transition metals missed by 0.4 eV per atom on average, and a compound carries its elements' errors in proportion.", "A label such as Ru1 counts that element's sites, in the structure's order.", "The formation energy is relative to hcp Lu (ferromagnetic in r²SCAN, unlike the real metal; the moments lower that metal by about 25 meV per Lu atom), hcp Ru and O₂ molecules.", "Our list of phases has no other structure of this formula, so none was compared.", "Its gap is called direct or indirect in the zone of the magnetic cell, which is twice as large as the crystal's primitive cell and folds its bands.", "The calculation leaves out spin–orbit coupling, which is strong on Ru, and can change or remove the moments, and with them the order and any gap.", "r²SCAN can choose the wrong magnetic order, or give one to a crystal that really has none."], "caution": "Some of these results are doubtful; see the notes after them.", "structure": {"cell": {"a": 5.101, "b": 7.23, "c": 7.981, "beta": 94.18}, "sites": [["Lu", "2e", 0.0343, 0.25, 0.4319], ["Ru", "2a", 0, 0, 0], ["Ru", "4f", 0.4633, 0.0045, 0.6939], ["O", "2e", 0.11, 0.25, 0.9848], ["O", "2e", 0.3237, 0.25, 0.6601], ["O", "2e", 0.4065, 0.25, 0.305], ["O", "4f", 0.1467, 0.5676, 0.7864], ["O", "4f", 0.2552, 0.5437, 0.4694], ["O", "4f", 0.3222, 0.5603, 0.1203]], "relaxed_in": "r²SCAN", "before_relaxation": {"source": "a guess, made by putting other elements into another crystal's structure, and relaxing or resizing it with learned potentials", "space_group": "P2_1/m", "cell": {"a": 5.09, "b": 7.197, "c": 7.955, "beta": 94.62}, "sites": [["Lu", "2e", 0.0356, 0.25, 0.4289], ["Ru", "2a", 0, 0, 0], ["Ru", "4f", 0.4642, 0.0055, 0.6952], ["O", "2e", 0.1221, 0.25, 0.986], ["O", "2e", 0.3216, 0.25, 0.6625], ["O", "2e", 0.4096, 0.25, 0.3022], ["O", "4f", 0.1453, 0.5672, 0.7864], ["O", "4f", 0.2599, 0.5467, 0.4702], ["O", "4f", 0.318, 0.5621, 0.1208]]}}, "values": {"formation_energy_eV_per_atom": -1.61, "energy_above_hull_meV_per_atom": 0, "cohesive_energy_eV_per_atom": 5.36, "band_gap_eV": 0.39, "gap_is_direct": false, "least_direct_gap_eV": 0.42, "density_g_per_cm3": 7.04, "volume_Å3_per_atom": 11.29, "magnetic_order": "antiferromagnetic", "kind_of_order_is_decided_in_this_method": true, "net_moment_μB_per_formula_unit": 0.0, "dimensions_of_bonding": 3, "is_polar": false, "nearest_neighbours_Å": {"Ru–O": 1.82, "Lu–O": 2.22}, "neighbours": {"Lu": "8 O at 2.22 to 2.41 Å", "Ru1 and Ru2": "6 O at 1.82 to 2.05 Å [RuO₆ octahedron, uneven bonds, angles 79 to 103°]", "O1 and O6": "2 Ru at 1.82 to 1.90 Å (144° apart)", "O2, O3 and O4": "2 Ru at 1.90 to 1.97 Å (131 to 140° apart) and 1 Lu at 2.22 to 2.32 Å", "O5": "2 Ru at 2.03 and 2.05 Å (101° apart) and 2 Lu at 2.28 and 2.41 Å"}, "shortest_distances_of_other_pairs_Å": {"Ru–Ru": 3.15, "Lu–Ru": 3.23, "Lu–Lu": 3.8}, "lowest_mixture_of_other_formulas": [{"formula": "Ru2O5", "space_group": "C2/c", "share_of_atoms": 0.538, "formation_energy_eV_per_atom": -1.031, "structure_is_from": "Alexandria"}, {"formula": "LuRuO4", "space_group": "P2_1/c", "share_of_atoms": 0.462, "formation_energy_eV_per_atom": -2.276, "structure_is_by_analogy": true}], "energy_above_that_mixture_meV_per_atom": -5}, "notes_on_the_results": {"notes": ["A learned potential took the relaxation's first steps, and DFT finished it. Its relaxation looked for no distortion of lower symmetry, except any that an order of spins or orbitals brings. A separate calculation of its harmonic phonons, in the same method, gave an imaginary mode. That may mean that the crystal would distort at 0 K, but in a metal or a magnet it can also be only an error of that calculation. These values are for the structure as given.", "Through its 8 O, Lu shares edges with 2 Lu and 6 Ru, and corners with 4 Ru. Through its 6 O, Ru1 shares corners with 2 Lu and 6 Ru (Ru–O–Ru 131 to 144°). Through its 6 O, Ru2 shares edges with 3 Lu and 1 Ru, and corners with 1 Lu and 4 Ru (Ru–O–Ru 131 to 144°).", "The relaxed crystal is itself among the listed phases, one built by analogy with a form of LuTa₃O₉.", "Without a U, the gap in r²SCAN of a compound with moments on an open d shell can be several times too narrow."]}, "run_times": {"relaxation_and_ground_state": ["The learned potential PET-MAD, first guess at the structure, which DFT may not use (26 atoms): 11 s on 4 vCPUs (AMD EPYC).", "r²SCAN single point, 4 runs (spin-polarised): from 31 s (26 atoms, 36 k-points) to 1.7 min (26 atoms, 90 k-points, light settings) on 16 vCPUs (AMD EPYC), summing to 4.2 min.", "r²SCAN relaxation, 8 runs (spin-polarised): from 32 s (26 atoms, 60 k-points, 6 steps) to 1.7 min (26 atoms, 144 k-points, 7 steps) on 16 vCPUs (AMD EPYC), summing to 7.3 min.", "r²SCAN single point, 30 runs: from 9 s (26 atoms, 90 k-points, light settings) to 47 s (52 atoms, 72 k-points, spin-polarised) on 16 vCPUs (AMD EPYC), summing to 14 min.", "r²SCAN single point with band energies, 3 runs (52 atoms, 72 k-points, spin-polarised): from 70 s (bands at 44 k-points) to 2.0 min (bands at 93 k-points) on 16 vCPUs (AMD EPYC), summing to 5.1 min.", "Together these used 8.2 vCPU-hours."]}}